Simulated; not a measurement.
{"formula": "SrTeO4", "space_group": "Pbcn", "property": "point defect", "of": {"defect": "interstitial H"}, "method": {"name": "r²SCAN supercell at one k-point, searched from several starting structures in PBEsol, corrected for its size, and set against HSE06's band edges", "program": "VASP 6.6.1, with our DFT code for the band edges and the permittivity, and pydefect 0.10.1 for the correction", "known_error": "This sort of defect wasn't checked systematically, but donors' levels deeper than 0.1 eV were 0.4 eV from measured ones on average, and anion vacancies' 0.6 eV; formation energies were 0.5 eV off for Schottky and Frenkel pairs, nearly all in halides, and a like calculation of neutral oxygen vacancies was 0.8 eV off."}, "notes": ["Charges from +1 to −1 were calculated, in a supercell of 96 atoms whose images lie 11.2 Å apart. There, at one mean-value k-point, away from Γ, VASP relaxed twelve defect structures with PBEsol, and then, with r²SCAN, the best at each charge that the defect held. A relaxation stops, often at its first step in the second functional, once it is predicted to gain under 4 meV more in the first or 8 meV in the second, and that gain is counted. One that runs out of steps may have up to 50 meV left. The size correction (after Kumagai and Oba) uses a static permittivity of 7.2 to 12.7 by axis.", "Only its likeliest places were calculated, so a lower one may have been missed. Only the nearest neighbours are listed, so longer bonds may be left out. HSE06 often makes so wide a gap too narrow, by a few tenths of an eV or, in the widest, by over 2 eV, so levels may lie further from one edge or both than is given, and one just inside the true gap may be missed. The edges' error also passes into the formation energies of charged states, and of those with a shallow or localised carrier.", "The remaining notes are on the crystal's structure and ground state.", "The gap in r²SCAN is typically 20 to 30% too narrow, by our tests."], "values": {"host_band_gap_eV": 4.32, "stable_charges": [1, -1], "transition_levels": [{"charges": "+1/-1", "above_valence_band_eV": 3.22, "below_conduction_band_eV": 1.1}], "formation_energy_with_fermi_level_at_valence_band_top_eV": {"+1": -2.1, "0": 1.4, "-1": 4.35}, "formation_energy_with_fermi_level_in_mid_gap_eV": 0.06, "growth_for_these_energies": {"favours_the_defect": "most", "chemical_potentials_from_elements_at_0_K_eV": {"H": -1.03}, "in_equilibrium_with": ["solid SrTeO₃·H₂O from the Materials Project"]}, "capture_of_a_carrier": {"charge_before": -1, "captures": "hole", "zero_phonon_line_eV": 2.95, "relaxation_energy_eV": 1.42, "mean_phonon_energy_meV": 49, "huang_rhys_factor": 29.1, "classical_barrier_to_nonradiative_capture_eV": 0.41, "emission_peak_if_radiative_eV": 1.52, "emission_width_at_300_K_eV": 0.72}}, "structure": {"cell": {"a": 5.6, "b": 13.15, "c": 5.03}, "sites": [["Sr", "4c", 0, 0.1664, 0.25], ["Te", "4c", 0, 0.4302, 0.25], ["O", "8d", 0.1874, 0.4577, 0.5724], ["O", "8d", 0.2143, 0.3333, 0.1314]], "relaxed_in": "r²SCAN", "starting_structure": "a measured one from the Crystallography Open Database"}, "ground_state": {"method": "r²SCAN", "program": "our DFT code", "energy_above_hull_meV_per_atom": 0, "magnetic_order": "none"}, "notes_on_the_results": {"notes": ["Aligned by the mean electrostatic potential, HSE06's valence-band top lies 0.85 eV below r²SCAN's, and its conduction-band bottom 0.35 eV above r²SCAN's, whose gap is 3.12 eV with the supercell's settings. These values leave out spin–orbit coupling, which hardly changes the ground state's gap. Unless it is said below, a deep level stays put while those edges move, so its depth changes by that edge's shift.", "The level (+1/−1) takes more than one electron at once (negative U), and there the charge 0 lies 0.28 eV higher.", "At a charge of +1, it has 1 O at 1.02 Å. At a charge of −1, it has 1 O at 0.98 Å, and one O atom has moved 0.8 Å towards it.", "From H₂ gas at 1000 K and 1 bar, whatever else that would form, H⁺ costs −2.42 eV with the Fermi level at the valence-band top.", "At a charge of −1 the defect can capture a hole from the valence-band top, which frees 2.95 eV. The atoms then move, by 4.9 amu^½ Å in mass-weighted distance, and give 1.42 eV to phonons, so the emission peaks at 1.52 eV. Of that relaxation, 0.30 eV is the correction for the cell's size, mostly for the ions' polarisation beyond it. The motion and its forces are only those within the cell. By the forces that set off that motion, the phonons' mean energy is 49 meV, and so the Huang–Rhys factor is 29. That makes the band 0.62 eV wide at half its height in the cold, and 0.72 eV at 300 K. The two states' parabolas cross 0.41 eV up, which is the classical barrier to capture without light. Any error in HSE06's gap passes into these energies. This capture is at the level (0/−1), 2.95 eV above the valence-band top and 1.38 eV below the conduction-band bottom. That isn't among the levels above, since the state at a charge of 0 misses being stable by 0.28 eV where it comes nearest. In that state, with one unpaired electron and 84% of the atoms' spin on one Te and four O, it has 1 O at 1.00 Å. Stiff modes rule the phonons' mean energy, so the Huang–Rhys factor is a lower bound. The hole is taken from its band's edge, though by this method it first traps itself in this crystal, by 1.05 eV, which would lower the zero-phonon line by as much. In our tests in GaN, this method's emission peaks were 0.15 to 0.9 eV too low.", "H is bonded at −1 as it is at +1, so it isn't a hydride there, and the two electrons are on the host.", "H₂ and O₂ are taken as no richer than at 1000 K and 1 bar, and all else is at 0 K. Steam and hydrogen's other gaseous compounds are counted only as solids at 0 K, so in a crystal that hydrogen reduces easily the true formation energy is higher. With the Fermi level less than 2.10 eV above the valence-band top its energy is below zero, so it would form until it had pushed the Fermi level back."]}, "run_times": {"this_property": ["Our DFT code, r²SCAN single point (24 atoms, 24 k-points): 13 s on 4 vCPUs (Intel Xeon 6975P-C).", "Our DFT code, HSE06 single point with band energies (24 atoms, 18 k-points, bands at 1 k-point): 83 s on 16 vCPUs (AMD EPYC).", "Our DFT code, r²SCAN single point with band energies (24 atoms, 64 k-points, bands at 4 k-points): 21 s on 4 vCPUs (AMD EPYC).", "Our DFT code, r²SCAN DFPT Γ-point phonons, permittivity and Born charges with their ground state (24 atoms, 24 k-points, further k-points of its own for the field's response): 5.6 min on 4 vCPUs (Intel Xeon Platinum 8259CL).", "pydefect, finite-size charge corrections, 13 runs: 2 to 4 s each on 4 vCPUs (AMD EPYC), summing to 38 s.", "Its runs, timed or not, include those on the perfect crystal, and any on an element, but not those behind its hull of competing phases."]}}